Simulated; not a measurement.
{"formula": "Na2InNpSe4", "space_group": "P2/m", "property": "plasma frequency and Fermi velocity", "method": {"name": "r²SCAN+rVV10", "program": "The DFT code and BoltzTraP2 26.3.1", "known_error": "In our tests on 28 metals, its plasma frequencies missed the measured ones by 13% in the median and were mostly too high, most of all in the magnets Fe and FeSn, at 1.7 and 2.6 times the measured."}, "notes": ["BoltzTraP2 interpolated the bands from 767 irreducible k-points. The sums over the Fermi surface are at 300 K, without spin–orbit coupling. The plasma frequency is Drude's, unscreened. All electrons are taken to have one mean free path λ, which isn't calculated. Correlations that make electrons heavier are left out.", "In reality an actinide's 5f bands are much changed by spin–orbit coupling and by correlation, which are left out, so these figures are only a rough guide wherever those bands reach the Fermi level.", "These are the figures of the magnetic order that is given, and can change much with that order.", "The remaining notes are on the crystal's structure and ground state.", "A partly filled 5f shell has several states in r²SCAN, and a calculation can end in one that is up to 0.1 eV per atom above the lowest, with another gap and another ranking of the magnetic orders.", "The ground state's moments on neptunium are the spins alone, without the orbital moments that spin–orbit coupling brings. The real moments on neptunium, and their order, may be quite different, or they may vanish.", "r²SCAN puts the filled 5f levels of neptunium too high and the empty ones too low, which can close a gap, and then makes its magnetic order unreliable.", "r²SCAN+rVV10 can give a metal moments that are too large, or that the real one lacks, and can choose the wrong order."], "caution": "The crystal's structure or ground state is in some doubt; see the notes after the results.", "values": {"plasma_frequency_eV": 1.56, "rms_fermi_velocity_1e5_m_per_s": 4.24, "resistivity_times_mean_free_path_1e-16_ohm_m2": 89.7, "lowest_plasma_frequency_eV": 0.68, "highest_plasma_frequency_eV": 2.0, "resistivity_times_mean_free_path_along_best_axis_1e-16_ohm_m2": 49.1, "resistivity_times_mean_free_path_along_worst_axis_1e-16_ohm_m2": 461, "spin_polarisation_of_current_percent": 43}, "structure": {"cell": {"a": 7.198, "b": 4.09, "c": 7.279, "beta": 109.24}, "sites": [["Na", "1a", 0, 0, 0], ["Na", "1e", 0.5, 0.5, 0], ["In", "1f", 0, 0.5, 0.5], ["Np", "1g", 0.5, 0, 0.5], ["Se", "2m", 0.2293, 0, 0.7266], ["Se", "2n", 0.247, 0.5, 0.2623]], "relaxed_in": "r²SCAN+rVV10", "starting_structure": "a calculated one from the Alexandria database"}, "ground_state": {"method": "r²SCAN+rVV10", "program": "dft", "energy_above_hull_meV_per_atom": 37, "magnetic_order": "ferromagnetic", "kind_of_order_is_decided_in_this_method": false}, "notes_on_the_results": {"notes": ["The plasma frequency is 2.00 eV along b, 1.67 along a and 0.68 normal to the ab plane, with a root mean square of 1.56.", "The resistivity times λ is 49.1 × 10⁻¹⁶ Ω m² along b, 91.7 along a and 461 normal to the ab plane, with a harmonic mean of 89.7.", "The mean plasma frequency is 1.32 eV for the majority spin and 0.83 eV for the minority spin, which add in squares. In these sums the two spins have 0.10 and 0.03 states per eV and atom, with root-mean-square velocities of 4.08 and 4.75 × 10⁵ m/s. With one relaxation time, the current's spin polarisation is 43%, in favour of the majority spin.", "The remaining notes are on the crystal's structure and ground state.", "The magnetic order is undecided, since the lowest states are too close to rank with confidence."]}, "run_times": {"this_property": ["r²SCAN+rVV10 single point with band energies, 5 runs (8 atoms, 432 k-points, spin-polarised): from 75 s (bands at 113 k-points) to 3.3 min (bands at 767 k-points) on 16 vCPUs (Intel Xeon), summing to 12 min.", "BoltzTraP2, band interpolation and Boltzmann transport, 3 runs (8 atoms, 4 bands): from 3 s (113 irreducible k-points) to 4 s (767 irreducible k-points) on 4 vCPUs (Intel Xeon), summing to 10 s.", "Together these used 3.2 vCPU-hours."]}}